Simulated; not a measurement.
{"step": "Si–H + H on an anion → bare Si + H₂, in a cell of charge +1", "site": "a dangling bond on Si, backed by two N and one O", "place": "1.9 Å into the amorphous Si₄O₅N₂ from interface 1, Si(001) under Si₄O₅N₂", "stack": "Si₄O₅N₂ on Si(001)", "series": ["the step X–H + H on an anion → bare X + H₂, in a cell of charge +1 (X is the site's own atom), at the dangling bonds in a stack of Si₄O₅N₂ on Si(001)"], "model": "The clean cell has 236 atoms and is 11.5 × 11.5 Å in the plane. It repeats 18 Å of Si and 11 Å of amorphous Si₄O₅N₂, with no vacuum. In the plane the Si has r²SCAN's lattice constant (a = 5.444 Å). The film is one small, fully bonded network of about 2.4 g/cm³, which stands in for the glass. The channel's atoms with one, two and three bonds to O or N number 4, 4 and 1 at interface 1, and 4, 5 and 3 at interface 2. The cell is one of 48 networks that were annealed by switching bonds under a model of springs, with six H atoms on chosen sorts of site. The learned potential PET-MAD relaxed the lowest, and r²SCAN chose among eight for a low energy, a clean gap, a small field in the channel and a usual density. The cell was aged until 47 anneals and pushes with PET-MAD proposed nothing that r²SCAN put 0.01 eV lower. r²SCAN then relaxed its atoms and its period. A real interface has many local structures, and this is only one.", "method": "Plane-wave PAW DFT in our DFT code, with waves that fade out about a cutoff of 510 eV and end at 561, the one k-point (¼, ¼, ¼) and 0.01 eV of Gaussian smearing. A model of springs sketched routes for this step, with its possible partners and the sides from which they meet. PET-MAD and another learned potential followed those, and proposed 7 routes. The meta-GGA r²SCAN took a single point at each one's top, and relaxed the ends of each, with all atoms free in a fixed lattice. It ran a climbing-image nudged elastic band of five inner images on 2 of them, and the one with about the lowest top is given, with a preference for the named bonds and for low ends. The screened hybrid HSE06 then relaxed that route's ends and band again. The values in the double range-separated hybrid HISS are single points on HSE06's structures. A charge's periodic images are removed by this study's own solution of Komsa and Pasquarello's model for layered dielectrics. A band edge is the bulk's in the same functional, lined up by the potential in its layer. Every functional's start, top and end were solved with a search for lower electronic states. This is one step at one site of one model, and another mechanism can be lower. The energies have no vibrations, tunnelling or temperature.", "known_errors": "Against 10 measured activation energies of H₂'s reaction with dangling bonds and of the H's loss, with zero-point terms, HSE06 was 0.35 eV off on average (16% of their size). That missed our marks, but beat predicting no change between like cases. The others' mean misses were: HISS 0.36 eV (17%), r²SCAN 0.39 eV (18%). At the Si and Ge of a channel, its barriers counted from H₂ in the gas were on average 0.33 eV too low (21%), and its energies to free an H atom 0.48 eV too high (18%). Some of the measured barriers count from H₂ dissolved in the oxide, which could move that first error by 0.1 eV (6%) either way. Those are all in Si, SiGe, SiC or SiO₂, and no other material's, passivant's or step's energy was checked. In 162 cases drawn at random, a wider search from another seed found a top over 0.1 eV lower in r²SCAN for 11, by up to 1.05 eV (65% of its barrier). In 124 cases, VASP's r²SCAN barrier on the same structures differed by 0.01 eV on average (0.9%). A site alone was relaxed once from the clean stack's structure, with no search for lower forms. ", "notes": ["In HSE06 and r²SCAN the step between the relaxed ends differs from its name, as N131–Si149 also forms.", "In r²SCAN another route's start, with the reactants placed otherwise, lies 0.30 eV under this one's, so the barrier from there is that much higher."], "conventions": "The reaction energy is the end's less the start's. Each is this route's own local minimum, with the reactants or the products side by side, and their lowest form can lie well under it. Atoms keep their numbers in the clean stack, but for added ones and the site's own H, which follow those, and z runs across the layers. Each near atom is given in one periodic image, so a bond may cross the cell's edge. An IAO charge is an atom's charge in our DFT code's intrinsic atomic orbitals. This thin cell's gap is wider than the bulk's, so it can hold a carrier on atoms that it would leave in a thick layer.", "bonds_in_HSE06": {"broken": ["Si149–H237", "O190–H238"], "formed": ["N131–Si149", "H237–H238"]}, "barrier_eV": {"HSE06": 1.0, "HISS": 1.16, "r²SCAN": 0.86}, "reverse_barrier_eV": {"HSE06": 1.12, "HISS": 1.2, "r²SCAN": 0.97}, "reaction_energy_eV": {"HSE06": -0.12, "HISS": -0.04, "r²SCAN": -0.11}, "eV over the neutral dangling bond alone, H₂ in the gas and a hole at the valence edge of Si": {"start": {"HSE06": -1.06, "HISS": -1.31, "r²SCAN": -0.66}, "top": {"HSE06": -0.06, "HISS": -0.15, "r²SCAN": 0.2}, "end": {"HSE06": -1.18, "HISS": -1.35, "r²SCAN": -0.77}}, "agreement_of_the_functionals": {"spread_of_the_barrier": "0.30 eV, or 30% of HSE06's barrier", "all_give_the_reaction_energy_one_sign": true}, "paths": {"HSE06": {"distance_along_it_angstrom": [0.0, 1.41, 2.44, 3.29, 4.34, 5.16, 5.93], "uncorrected_energy_eV": [0.0, 1.0, 0.2, 0.01, -0.06, -0.03, -0.07], "lengths_angstrom": {"N131–Si149": [3.04, 2.86, 1.95, 1.9, 1.89, 1.89, 1.89], "Si149–H237": [1.47, 1.73, 2.38, 2.81, 3.32, 3.49, 3.76], "O190–H238": [0.97, 1.41, 2.01, 2.29, 2.63, 2.96, 3.4], "H237–H238": [2.24, 0.93, 0.75, 0.74, 0.75, 0.74, 0.75]}}, "r²SCAN": {"distance_along_it_angstrom": [0.0, 0.94, 1.63, 2.91, 4.48, 5.46, 6.56], "uncorrected_energy_eV": [0.0, 0.11, 0.86, 0.09, -0.05, -0.03, -0.05], "lengths_angstrom": {"N131–Si149": [3.06, 3.03, 2.88, 1.92, 1.9, 1.9, 1.9], "Si149–H237": [1.47, 1.49, 1.72, 2.48, 3.3, 3.94, 3.57], "O190–H238": [0.98, 0.98, 1.42, 2.13, 2.62, 2.85, 3.39], "H237–H238": [2.22, 1.67, 0.91, 0.74, 0.75, 0.74, 0.74]}}}, "hydrogen's_vibrations_in_r²SCAN": {"moving_atoms_with_all_others_held": ["H237", "H238"], "harmonic_modes_per_cm": {"start": [475, 825, 950, 1124, 2252, 3465], "top": ["232i", 575, 947, 1016, 1325, 2096], "end": [65, 128, 203, 254, 322, 4381]}, "zero_point_energy_to_add_eV": {"barrier": {"H": -0.194, "D": -0.137}, "reverse_barrier": {"H": 0.038, "D": 0.027}, "reaction_energy": {"H": -0.232, "D": -0.164}}}, "rates": {"about": "Estimates as (kT/h) exp(−barrier/kT), with any zero-point term above, and with no entropy or tunnelling. They are for atoms that already lie as at that end, so the supply of a reactant isn't in them. A barrier under 0.15 eV has none, nor has a path with no top between its ends, or an end that is held or that lies over a dip. The isotope ratio is from the harmonic partition functions of the modes above. An error of 0.1 eV is a factor of 18 at 125 °C, and of 6 at 400 °C.", "forward at 125 °C": {"log10_per_second": {"HSE06": 2.7, "HISS": 0.7, "r²SCAN": 4.5}, "spread_in_decades": 3.8, "rate_over_that_with_D_for_every_moving_H": 5.6}, "forward at 400 °C": {"log10_per_second": {"HSE06": 7.1, "HISS": 5.9, "r²SCAN": 8.2}, "spread_in_decades": 2.3, "rate_over_that_with_D_for_every_moving_H": 2.9}, "reverse at 125 °C": {"log10_per_second": {"HSE06": -1.7, "HISS": -2.8, "r²SCAN": 0.2}, "spread_in_decades": 3.0, "rate_over_that_with_D_for_every_moving_H": 2.0}, "reverse at 400 °C": {"log10_per_second": {"HSE06": 4.5, "HISS": 3.9, "r²SCAN": 5.6}, "spread_in_decades": 1.7, "rate_over_that_with_D_for_every_moving_H": 2.0}}, "electrons_in_HSE06": {"gap of Si, eV": 1.13, "start": {"iao_charges": {"H237": -0.19, "H238": 0.45, "Si149": 1.4, "O190": -0.74}}, "top": {"iao_charges": {"H237": -0.17, "H238": 0.28, "Si149": 1.57, "O190": -0.83}}, "end": {"iao_charges": {"H237": 0.0, "H238": 0.0, "Si149": 1.62, "O190": -0.91}}}, "ends_in_HSE06": {"start": [{"atom": "H237", "bonds_angstrom": {"Si149": 1.472}}, {"atom": "H238", "bonds_angstrom": {"O190": 0.974}}, {"atom": "Si149", "bonds_angstrom": {"H237": 1.472, "O197": 1.613, "N126": 1.738, "N128": 1.772}, "bond_angles_degrees": [103.5, 107.1, 107.5, 109.3, 109.3, 119.8]}, {"atom": "O190", "bonds_angstrom": {"H238": 0.974, "Si170": 1.744, "Si161": 1.795}, "bond_angles_degrees": [113.6, 114.5, 121.9]}], "end": [{"atom": "H237", "bonds_angstrom": {"H238": 0.746}}, {"atom": "H238", "bonds_angstrom": {"H237": 0.746}}, {"atom": "Si149", "bonds_angstrom": {"O197": 1.597, "N126": 1.69, "N128": 1.751, "N131": 1.892}, "bond_angles_degrees": [86.8, 87.5, 114.0, 119.5, 119.9, 120.7]}, {"atom": "O190", "bonds_angstrom": {"Si170": 1.624, "Si161": 1.629}, "bond_angles_degrees": [123.6]}]}, "near_atoms_in_HSE06_angstrom": {"start": {"H238": [-0.62, 0.89, 0.67], "H237": [0.42, -0.22, -0.97], "O190": [-0.16, 0.49, 1.42], "Si161": [1.61, 0.79, 1.42], "O196": [2.34, -0.39, 0.66], "Si149": [1.41, 0.0, -2.04], "O215": [-0.33, 2.58, -1.03], "O218": [1.6, 2.22, 0.7], "Si170": [-1.08, 0.46, 2.9], "Si175": [1.29, 2.69, -0.86], "N126": [2.07, 1.6, -1.89], "O197": [0.54, -0.1, -3.39], "N128": [2.75, -1.14, -1.77], "O194": [-2.52, 1.02, 2.45], "Si179": [3.29, -1.44, -0.18], "O217": [-1.07, -1.06, 3.41], "N124": [2.01, 0.65, 3.04], "N141": [-0.39, 1.56, 3.97], "Si158": [1.3, 1.77, 4.18], "O205": [0.28, -3.12, -3.56], "Si165": [3.67, 1.86, -2.49], "Si111": [0.04, -0.28, -4.96], "Si178": [3.96, -1.07, -2.95], "N132": [-2.26, -4.55, -1.31], "N131": [4.03, 0.55, -3.49], "Si116": [3.75, 0.0, -5.13]}, "top, those over 0.1 Å from the start": {"H238": [0.0, 0.0, 0.0], "H237": [0.26, -0.2, -0.87], "O190": [-0.04, 0.35, 1.36], "Si170": [-1.01, 0.42, 2.75], "O197": [0.46, -0.11, -3.27], "N131": [3.93, 0.55, -3.44]}, "end, those over 0.1 Å from the start": {"H238": [-0.85, -1.79, -1.07], "H237": [-0.91, -1.25, -0.56], "O190": [-0.14, 0.37, 1.46], "Si161": [1.45, 0.73, 1.43], "O196": [2.27, -0.37, 0.58], "Si149": [1.98, 0.16, -2.53], "Si170": [-1.05, 0.44, 2.8], "N126": [2.13, 1.7, -1.84], "O197": [0.63, -0.05, -3.36], "Si165": [3.72, 1.96, -2.44], "Si178": [4.02, -1.18, -2.95], "N131": [3.61, 0.49, -3.43], "Si116": [3.66, -0.07, -5.18]}}, "other_routes_in_r²SCAN": ["Its top lies 0.00 eV over the given one's, and in it N131–Si149 also forms."], "run_times": ["r²SCAN relaxation in our DFT code (236 atoms): 60 s on 16 vCPUs (AMD EPYC).", "r²SCAN single point with a search for lower states in our DFT code, 5 runs (235 to 237 atoms): 93 to 208 s each on 16 vCPUs (AMD EPYC, Intel Xeon).", "sketches of the reaction's routes from a model of springs: 7 s on 2 vCPUs (AMD EPYC).", "searches for saddles and their ends with a learned potential, and not DFT (237 atoms): 76 s on one shared H100.", "r²SCAN single point in our DFT code, 7 runs (237 atoms): 26 to 64 s each on 16 vCPUs (AMD EPYC, Intel Xeon).", "r²SCAN relaxation of a reaction's end in our DFT code, 15 runs (235 to 237 atoms): 66 to 343 s each on 16 vCPUs (AMD EPYC, Intel Xeon).", "search of the reaction's routes with the learned potential PET-MAD (237 atoms): 710 s on 16 vCPUs (Intel Xeon).", "r²SCAN elastic band in our DFT code, 2 runs (237 atoms): 712 to 1,173 s each on 16 vCPUs (Intel Xeon).", "HSE06 relaxation in our DFT code (236 atoms): 245 s on 16 vCPUs (AMD EPYC).", "HSE06 single point with a search for lower states in our DFT code, 5 runs (235 to 237 atoms): 27 to 29 s each on one H200.", "HSE06 relaxation of a reaction's end in our DFT code, 3 runs (235 to 237 atoms): 11 to 21 s each on one H200.", "HSE06 elastic band in our DFT code (237 atoms): 102 s on one H200.", "HISS single point with a search for lower states in our DFT code, 5 runs (235 to 237 atoms): 42 to 49 s each on one H200.", "r²SCAN displacements of hydrogen in our DFT code, 3 runs (237 atoms): 296 to 809 s each on 16 vCPUs (Intel Xeon)."]}